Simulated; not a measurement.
{"material": "amorphous Sb₃₃Si₂₅Te₃₁Se₁₁", "family": "selector and phase-change alloys", "design": {"base": "Sb", "second": "Se", "second_percent": 11, "third": "Si", "third_percent": 25, "fourth": "Te", "fourth_percent": 31}, "nominal_atomic_percent": {"Sb": 33.0, "Se": 11.0, "Si": 25.0, "Te": 31.0}, "method": "One cell of this glass, which learned potentials quenched from the melt and DFT then relaxed. One cell's values scatter about the glass's. The melts were cooled under a load, which was chosen to bring six trial glasses near their measured densities. So fast a quench leaves more disorder than a real glass has, and the composition may really crystallise or unmix. VASP then calculated the cells in r²SCAN+rVV10 at one k-point, without spin. A cell counts as relaxed if no force is over 0.15 eV/Å. A learned potential proposes how the ions follow a strain or a field, and directions in which it slides are pinned. That can leave one cell's modulus a fifth too high. The moduli are Voigt's averages, an upper bound. Neighbours are counted within 0.4 Å of the sum of their covalent radii but not across four-membered rings, and their means are over the atoms. The mean bond length averages each kind of bond's median. The formation energy is from the elements' crystals and molecules, whose runs had their own cutoff and k-meshes, with no correction. The electrons' responses are plain r²SCAN's. The spectrum is of independent electrons on a finer mesh, with the empty bands raised by HSE06's shift. Tauc's line is fitted where α is 100,000 to 400,000 per cm. The index is at 1550 nm, from that spectrum alone. The index leaves out the defects' absorption, below the Tauc gap or under 0.25 eV in r²SCAN. A nearly gapless cell's index can be a fifth from the others'.", "check_against_measurements": {"summary": "Against measurements on chalcogenide films and glasses, this method's mean error, and its root-mean-square error in a change, were: density 3% low and 4% (32 cases, and 1 with no value); Young's modulus 14% low and 20% (32 cases); index 7% high and 11% (18 cases); dielectric constant κ 4% high and 24% (8 cases, and 2 with no value); Tauc gap 22% low and 29% (27 cases). Over amorphous materials of all sorts, they were 1% high and 2% for 50 bond lengths, and 1% high and 13% for 53 coordination numbers. Between like materials the Tauc gap did no better than predicting no change. There were too few cases to judge dielectric constant κ. No formation energy or thermal conductivity was compared.", "properties": {"density": {"bar": "met", "least_change_taken_as_resolved": "10%"}, "Young's modulus": {"bar": "missed, with an error in a change of 20%, against a bar of 13% and 44% for predicting no change", "least_change_taken_as_resolved": "22%"}, "refractive index": {"bar": "missed, with an error in a change of 11%, against a bar of 3.5% and 22% for predicting no change", "least_change_taken_as_resolved": "13%"}, "mean bond length": {"bar": "missed, with an error in a change of 2.7% among films, against a bar of 2% and 22% for predicting no change", "least_change_taken_as_resolved": "4%"}, "mean coordination number": {"bar": "missed, with an error in a change of 13% (15% among films), against a bar of 10% and 69% for predicting no change", "least_change_taken_as_resolved": "17%"}}, "failed": {"Tauc gap, between like materials": "an error in a change of 29%, against a bar of 9% and 24% for predicting no change"}}, "atoms_in_the_cell": {"Sb": 32, "Se": 11, "Si": 24, "Te": 30}, "density_g_per_cm3": 5.01, "youngs_modulus_gpa": 25.607, "mean_coordination": 2.887, "mean_bond_length_angstrom": 2.653, "formation_energy_ev_per_atom": 0.001, "static_dielectric_constant": 23.553, "refractive_index": 4.118, "tauc_gap_ev": 0.749, "bulk_modulus_gpa": 19.42, "shear_modulus_gpa": 10.001, "electronic_dielectric_constant": 13.871, "hse06_gap_between_levels_at_gamma_ev": 0.969, "failures": [], "structure_from_the_learned_potential": {"cubic_cell_side_angstrom": 14.476, "positions_angstrom": {"Sb": [[8.326, 6.972, 10.928], [3.868, 13.729, 8.779], [7.008, 7.211, 1.056], [0.745, 7.512, 0.128], [2.503, 1.747, 2.098], [7.808, 8.158, 3.653], [6.436, 3.982, 5.512], [9.02, 11.621, 13.86], [10.829, 8.404, 8.757], [4.529, 12.191, 11.66], [8.277, 2.26, 4.082], [9.434, 11.695, 2.305], [2.61, 3.504, 14.23], [5.466, 10.191, 6.203], [3.248, 10.426, 4.313], [2.647, 11.776, 1.106], [5.61, 1.589, 8.997], [11.51, 6.247, 13.464], [12.796, 4.827, 9.714], [13.378, 8.331, 12.503], [3.656, 3.247, 10.264], [4.96, 2.612, 12.78], [7.46, 9.683, 10.226], [11.453, 10.014, 4.88], [1.84, 0.132, 6.98], [4.538, 9.51, 1.084], [10.3, 8.985, 2.472], [0.312, 4.316, 6.642], [5.724, 14.402, 5.038], [3.791, 14.466, 13.295], [12.906, 10.883, 13.821], [0.243, 10.11, 1.414]], "Se": [[7.271, 12.941, 8.512], [14.467, 12.178, 4.88], [9.42, 0.306, 1.076], [12.017, 12.735, 2.154], [11.535, 2.45, 2.038], [1.688, 7.083, 9.593], [13.994, 2.529, 9.538], [2.821, 2.489, 6.28], [8.301, 3.763, 14.409], [8.84, 2.02, 7.795], [9.805, 13.321, 5.624]], "Si": [[7.836, 13.867, 14.184], [9.178, 12.189, 7.555], [0.022, 8.544, 6.547], [0.94, 1.678, 13.353], [1.294, 6.71, 7.353], [13.127, 11.159, 3.312], [10.38, 1.567, 9.419], [3.925, 7.066, 8.982], [5.514, 12.721, 7.01], [10.632, 12.507, 9.377], [12.082, 1.996, 6.201], [1.199, 10.454, 5.884], [13.312, 3.67, 1.276], [13.57, 3.088, 13.465], [10.057, 2.352, 0.308], [2.571, 11.057, 13.051], [9.939, 14.243, 10.829], [5.037, 2.01, 6.494], [0.403, 3.057, 2.973], [7.669, 4.852, 1.876], [9.868, 1.201, 5.915], [5.22, 5.383, 9.952], [12.457, 1.257, 8.391], [11.439, 2.291, 12.88]], "Te": [[9.412, 4.927, 3.657], [7.264, 5.653, 8.494], [10.667, 10.388, 10.818], [3.095, 8.553, 13.111], [7.672, 0.384, 11.862], [12.866, 7.623, 4.904], [0.438, 0.187, 0.885], [14.413, 5.055, 12.124], [0.394, 11.327, 11.823], [3.692, 6.548, 6.521], [1.754, 11.307, 8.131], [12.928, 13.247, 8.52], [10.332, 3.612, 10.957], [1.527, 0.461, 11.283], [13.365, 9.615, 8.532], [13.847, 1.254, 4.514], [5.413, 4.109, 2.82], [11.912, 14.355, 12.386], [5.733, 13.921, 1.014], [4.74, 9.468, 9.294], [0.993, 5.25, 4.065], [3.428, 7.843, 3.045], [5.969, 6.087, 12.25], [11.881, 4.504, 6.473], [8.769, 9.683, 7.123], [6.556, 10.383, 12.998], [12.68, 6.135, 1.554], [6.574, 10.723, 3.354], [9.241, 7.993, 13.9], [3.034, 13.592, 4.611]]}}, "structure_relaxed_by_dft": {"cubic_cell_side_angstrom": 14.536, "positions_angstrom": {"Sb": [[8.481, 7.047, 10.832], [3.85, 13.798, 8.821], [7.061, 7.148, 1.089], [0.7, 7.422, 0.148], [2.477, 1.813, 2.152], [7.789, 8.145, 3.712], [6.543, 3.936, 5.539], [9.123, 11.639, 13.881], [11.085, 8.355, 8.581], [4.625, 12.282, 11.588], [8.357, 2.19, 4.104], [9.411, 11.689, 2.27], [2.564, 3.555, 14.318], [5.466, 10.221, 6.152], [3.246, 10.506, 4.276], [2.748, 11.776, 0.966], [5.644, 1.547, 9.073], [11.491, 6.184, 13.721], [13.074, 4.971, 9.44], [13.327, 8.225, 12.652], [3.69, 3.304, 10.266], [4.873, 2.557, 12.847], [7.628, 9.806, 10.24], [11.509, 10.124, 4.901], [1.801, 0.306, 7.014], [4.564, 9.46, 1.004], [10.311, 8.997, 2.568], [0.281, 4.624, 7.09], [5.682, 14.454, 5.075], [3.64, 14.485, 13.228], [13.025, 10.894, 13.837], [0.345, 10.113, 1.338]], "Se": [[7.277, 12.982, 8.55], [14.492, 12.299, 4.78], [9.433, 0.293, 1.084], [12.011, 12.648, 2.135], [11.622, 2.412, 2.023], [1.796, 7.251, 9.61], [13.922, 2.456, 9.653], [2.883, 2.617, 6.395], [8.393, 3.79, 14.474], [8.808, 1.98, 7.812], [9.766, 13.369, 5.646]], "Si": [[7.867, 13.851, 14.241], [9.224, 12.271, 7.616], [0.01, 8.707, 6.582], [0.794, 1.782, 13.478], [1.401, 6.95, 7.354], [13.249, 11.109, 3.244], [10.326, 1.572, 9.498], [4.032, 7.126, 9.018], [5.527, 12.747, 7.034], [10.66, 12.512, 9.483], [12.143, 1.918, 6.268], [1.148, 10.581, 5.798], [13.36, 3.709, 1.286], [13.535, 3.265, 13.475], [10.121, 2.326, 0.303], [2.616, 11.039, 12.947], [9.929, 14.275, 10.892], [5.073, 2.01, 6.556], [0.388, 3.182, 3.04], [7.781, 4.806, 1.913], [9.918, 1.166, 5.976], [5.324, 5.423, 9.976], [12.409, 1.218, 8.489], [11.42, 2.371, 12.882]], "Te": [[9.531, 4.828, 3.695], [7.344, 5.808, 8.453], [10.795, 10.329, 10.803], [3.027, 8.5, 13.111], [7.651, 0.277, 11.918], [12.548, 7.602, 5.477], [0.466, 0.194, 0.921], [0.102, 5.073, 12.068], [0.41, 11.417, 11.803], [3.812, 6.658, 6.539], [1.761, 11.303, 8.083], [12.939, 13.258, 8.624], [10.137, 3.567, 11.044], [1.442, 0.604, 11.372], [13.548, 9.734, 8.669], [13.916, 1.276, 4.574], [5.503, 4.073, 2.868], [11.915, 14.472, 12.42], [5.718, 13.849, 0.929], [4.86, 9.526, 9.334], [0.819, 5.385, 4.072], [3.345, 7.917, 3.031], [6.209, 6.187, 12.232], [11.861, 4.398, 6.573], [8.937, 9.77, 7.145], [6.706, 10.367, 13.003], [12.769, 6.178, 1.738], [6.56, 10.698, 3.299], [9.27, 7.982, 13.978], [2.986, 13.714, 4.68]]}}, "run_times": ["melt and quench on a learned NEP in LAMMPS, and an anneal on PET-MAD-S 1.6, 6 runs (97 to 103 atoms): 839 to 1,504 s each on 4 vCPUs (AMD EPYC, Intel Xeon).", "r²SCAN+rVV10 relaxation in VASP, 6 runs (97 to 103 atoms): 570 to 1,924 s each on 16 vCPUs (AMD EPYC, Intel Xeon).", "r²SCAN response to a field in VASP, 4 runs (97 to 103 atoms): 1,988 to 3,766 s each on 16 vCPUs (AMD EPYC, Intel Xeon).", "r²SCAN+rVV10 force constants in VASP, 3 runs (97 to 103 atoms): 415 to 897 s each on 16 vCPUs (AMD EPYC, Intel Xeon).", "r²SCAN+rVV10 elastic constants in VASP, 5 runs (97 to 103 atoms): 547 to 1,799 s each on 16 vCPUs (AMD EPYC, Intel Xeon).", "HSE06 levels in VASP, 4 runs (97 to 103 atoms): 178 to 232 s each on 16 vCPUs (AMD EPYC, Intel Xeon).", "r²SCAN optical spectrum in VASP, 4 runs (97 to 103 atoms): 419 to 890 s each on 16 vCPUs (AMD EPYC)."]}